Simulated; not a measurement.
{"formula": "YFeO3", "space_group": "Pnma", "property": "the electronic and static permittivities, Born charges and optical vibrations at Γ", "method": {"name": "the dielectric response, starting from the crystal as relaxed in HSE06", "program": "our DFT code", "run_in": "HSE06", "as_run": ["Our DFT code calculated the response to a field and the vibrations at Γ by perturbation theory in HSE06, for the relaxed crystal, in its magnetic order. The force constants come from a coarser k-mesh than usual, on which soft polar vibrations come out too soft."], "by_quantity": ["birefringence: HSE06, of the electrons alone, at long wavelengths; in size", "refractive index: HSE06, of the electrons alone, at long wavelengths"], "in_general": "Perturbation theory gives the electronic permittivity and, except in most magnets, the Born charges. Where it can't take the ground state's functional, another stands in. Harmonic vibrations give the ions' part. Against measurements, r²SCAN's electronic permittivity was typically 5% off (HSE06's 2%), at worst 31% high or 66% low, and the top frequency 3%. Across 120 crystals, r²SCAN's static permittivity was typically 4% off below 20, and 21% above. Our DFT code gives the electrons' response and force constants. A repeat uses VASP. Our own scripts take slopes where runs give only forces or Berry phases, impose symmetry and sum rules, find the modes, and apply Gonze and Lee's formulas."}, "notes": ["Our DFT code calculated the response to a field and the vibrations at Γ by perturbation theory in HSE06, for the relaxed crystal, in its magnetic order. The force constants come from a coarser k-mesh than usual, on which soft polar vibrations come out too soft."], "structure": {"cell": {"a": 5.582, "b": 7.609, "c": 5.273}, "sites": [["Y", "4c", 0.0684, 0.25, 0.4812], ["Fe", "4a", 0, 0, 0], ["O", "4c", 0.4587, 0.25, 0.6125], ["O", "8d", 0.1957, 0.5581, 0.6935]], "relaxed_in": "HSE06", "starting_structure": "a measured one from the Crystallography Open Database"}, "values": {"electronic_permittivity": 4.96, "static_permittivity": 26.4, "refractive_index": 2.226, "birefringence": 0.051, "lowest_optical_vibration_at_Γ_in_cm⁻¹": 97, "highest_vibration_at_Γ_without_the_longitudinal_shift_in_cm⁻¹": 666, "highest_vibration_at_Γ_with_the_longitudinal_shift_in_cm⁻¹": 668}, "notes_on_the_results": {"notes": ["Electronic permittivity ε∞, with the ions held: 5.07 along a, 4.84 along b and 4.96 along c, with a mean of 4.96. Well below the gap and above the vibrations, the mean gives a refractive index of 2.226, and the birefringence is 0.051.", "Born charges in e, as means over directions: Y +3.81, Fe +4.00, O1 −2.61 (principal values −3.22, −2.69 and −1.92), O2 −2.60 (principal values −3.35, −2.32 and −2.12).", "Static permittivity, with the ions free and the cell held: 23.9 along a, 28.9 along b and 26.5 along c, with a mean of 26.4. Of the 21.5 that the ions add to the mean, 3.90 comes from the vibration at 157 cm⁻¹ (kinetic energy 58% O, 24% Fe and 19% Y), 3.00 from that at 249 cm⁻¹ (66% Fe and 30% O) and 2.52 from that at 308 cm⁻¹ (67% O and 25% Fe). The lowest vibration that adds 0.1 or more is at 138 cm⁻¹ (64% Y and 31% Fe), and adds 0.24. The polar vibrations' mean frequency, weighted by what each adds and taken over inverse squares, is 225 cm⁻¹.", "Optical vibrations at Γ, without the longitudinal shift, run from 97 to 666 cm⁻¹, and number 57. The lowest one's kinetic energy is 64% Y, 21% O and 16% Fe, and the highest one's 100% O. With the field that a long polar wave brings, the highest frequency in any direction is 668 cm⁻¹, and that vibration's kinetic energy is 78% O and 14% Fe."]}, "run_times": {"this_calculation": ["Our DFT code, HSE06 DFPT Γ-point phonons with their ground state (20 atoms, 24 k-points, spin-polarised): 30 min on 32 vCPUs (AMD EPYC).", "Our DFT code, HSE06 single point (20 atoms, 24 k-points, spin-polarised): 1.9 min on 16 vCPUs (AMD EPYC).", "Our DFT code, HSE06 DFPT permittivity and Born charges with their ground state (20 atoms, 24 k-points, spin-polarised): 9.8 min on 32 vCPUs (AMD EPYC).", "Together these used 22 vCPU-hours."]}}